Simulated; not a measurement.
{"formula": "Ba2Bi2S5", "space_group": "C2/m", "property": "Seebeck coefficient against doping and temperature", "of": {"carriers": "holes"}, "method": {"name": "Boltzmann equation at a constant relaxation time, on HSE06's bands with spin–orbit coupling, as our own script fitted them to its levels and r²SCAN's", "program": "The DFT code and BoltzTraP2 26.3.1", "known_error": "In our only tests with gaps over 1 eV in r²SCAN, on three oxides and TiCoSb, whose gaps reach 2.2 eV, it fell short of all 14 measured coefficients, typically by a third."}, "notes": ["Each mass is that of one parabolic band with as many holes and the same conductivity or Seebeck coefficient.", "While one sign of carrier conducts, the coefficient depends on how the relaxation time changes with energy, and not on its length. The second set of values has scattering in proportion to the density of states, which in doped crystals missed measurements by more, nearly always falling short, and sometimes had the wrong sign.", "Doping only moves the Fermi level in the static crystal's bands, which is crude at 10²¹ per cm³. Phonon drag and polarons are left out, and whether the crystal can be so doped or so heated isn't calculated.", "The remaining notes are on the crystal's structure and ground state.", "Without spin–orbit coupling, the gap in r²SCAN+rVV10 of a compound of Pb, Bi or Po can be far wider than the real one, as it is in PbTe and Bi₂Te₃.", "With spin–orbit coupling a gap in r²SCAN+rVV10 is usually too narrow, so it needn't be nearer the real one than the gap without."], "caution": "Some of these results are doubtful; see the notes after them.", "structure": {"cell": {"a": 14.515, "b": 5.364, "c": 8.436, "beta": 125.01}, "sites": [["Ba", "4i", 0.3808, 0, 0.7336], ["Bi", "4i", 0.1113, 0, 0.8082], ["S", "2a", 0, 0, 0], ["S", "4i", 0.122, 0, 0.492], ["S", "4i", 0.3553, 0, 0.0918]], "relaxed_in": "r²SCAN+rVV10", "starting_structure": "a calculated one from the Alexandria database"}, "values": {"net_doping_per_cm3": [1e+18, 1e+19, 1e+20, 1e+21], "seebeck_coefficient_microvolt_per_K": {"300 K": [509, 312, 128, 76], "600 K": [629, 432, 248, 119], "900 K": [700, 507, 315, 146]}, "seebeck_coefficient_with_scattering_by_density_of_states_microvolt_per_K": {"300 K": [487, 288, 89, 35], "600 K": [553, 354, 160, 57], "900 K": [607, 416, 223, 83]}, "seebeck_coefficient_by_axis_microvolt_per_K": {"best conducting": {"300 K": [503, 305, 115, 72], "600 K": [610, 413, 229, 111], "900 K": [693, 499, 308, 136]}, "second": {"300 K": [517, 320, 144, 81], "600 K": [648, 451, 265, 128], "900 K": [706, 513, 319, 155]}, "third": {"300 K": [null, null, 190, 78], "600 K": [698, 500, 307, 127], "900 K": [718, 548, 351, 159]}}, "conductivity_over_relaxation_time_1e18_per_ohm_m_s": {"300 K": [0.071, 0.7, 6.3, 45], "600 K": [0.057, 0.56, 5.3, 44], "900 K": [0.049, 0.48, 4.7, 41]}, "conductivity_over_relaxation_time_by_axis_1e18_per_ohm_m_s": {"best conducting": {"300 K": [0.13, 1.2, 11, 77], "600 K": [0.09, 0.9, 8.2, 70], "900 K": [0.073, 0.72, 6.9, 62]}, "second": {"300 K": [0.084, 0.83, 7.8, 53], "600 K": [0.077, 0.76, 7.5, 58], "900 K": [0.07, 0.7, 6.9, 59]}, "third": {"300 K": [null, null, 0.26, 4.2], "600 K": [0.0031, 0.032, 0.34, 3.9], "900 K": [0.0035, 0.035, 0.36, 3.7]}}, "undoped_seebeck_coefficient_microvolt_per_K": {"600 K": 134, "900 K": 133}, "undoped_seebeck_coefficient_with_scattering_by_density_of_states_microvolt_per_K": {"600 K": -191, "900 K": -78}, "undoped_seebeck_coefficient_by_axis_microvolt_per_K": {"best conducting": {"600 K": 70, "900 K": 84}, "second": {"600 K": 368, "900 K": 335}, "third": {"600 K": -909, "900 K": -616}}, "undoped_conductivity_over_relaxation_time_1e18_per_ohm_m_s": {"600 K": 4.1e-05, "900 K": 0.0048}, "undoped_conductivity_over_relaxation_time_by_axis_1e18_per_ohm_m_s": {"best conducting": {"600 K": 5.8e-05, "900 K": 0.0072}, "second": {"600 K": 5.6e-05, "900 K": 0.006}, "third": {"600 K": 8.9e-06, "900 K": 0.0012}}, "undoped_carriers_of_each_sign_per_cm3": {"600 K": 390000000000000.0, "900 K": 5.5e+16}, "fermi_level_below_the_valence_band_top_eV": {"300 K": [-0.1, -0.04, 0.04, 0.2], "600 K": [-0.25, -0.13, 0.0, 0.18], "900 K": [-0.44, -0.26, -0.07, 0.16]}, "conductivity_mass_in_electron_masses": {"300 K": [0.4, 0.4, 0.45, 0.63], "600 K": [0.5, 0.5, 0.53, 0.64], "900 K": [0.58, 0.58, 0.6, 0.68]}, "seebeck_mass_in_electron_masses": {"300 K": [1.1, 1.1, 1.1, 2.6], "600 K": [1.4, 1.4, 1.5, 2.2], "900 K": [1.7, 1.7, 1.8, 2.0]}, "highest_power_factor_over_relaxation_time_1e10_W_per_m_K2_s": {"300 K": 26, "600 K": 62, "900 K": 89}, "doping_at_that_power_factor_per_cm3": {"300 K": 1e+21, "600 K": 9e+20, "900 K": 9e+20}, "seebeck_coefficient_at_that_power_factor_microvolt_per_K": {"300 K": 77, "600 K": 123, "900 K": 157}, "with_a_coefficient_of_at_least_100_microvolt_per_K": {"highest_power_factor_over_relaxation_time_1e10_W_per_m_K2_s": {"300 K": 11}, "doping_at_that_power_factor_per_cm3": {"300 K": 6e+19}, "seebeck_coefficient_at_that_power_factor_microvolt_per_K": {"300 K": 160}}, "gap_of_these_bands_eV": 1.28}, "ground_state": {"method": "r²SCAN+rVV10", "program": "dft", "energy_above_hull_meV_per_atom": 90, "magnetic_order": "none"}, "notes_on_the_results": {"notes": ["The bands are r²SCAN's, corrected by a fit to HSE06's own levels at 42 k-points. Near the edges the fit misses a point that is left out of it by about 3 meV, on average.", "The bands have a gap of 1.28 eV, against a gap of 1.07 eV in r²SCAN with spin–orbit coupling.", "Within 0.3 eV of their top, the valence bands have maxima at the zone-boundary point k = (0.5, 0.5, −0.5) (one valley), at the zone-boundary point k = (1, 0, −0.5) (one valley, 0.13 eV lower), at a point near k = (0.55, 0.45, 0.13) (2 valleys, 0.14 eV lower) and at a point near k = (0, 0.45, 0.5) (2 valleys, 0.17 eV lower). Here k is in the reciprocal axes of the conventional cell. Valleys with a barrier of under 15 meV between them count as one. Where two bands cross, the interpolation can make the crossing look like a valley.", "The sums count the calculated bands' states within 1.2 eV of the band edges, with BoltzTraP2's limit on the Fermi function's argument (fd._FD_XMAX) set to 60. For the second set, our script finds the mean squared velocity at each energy in bins of 0.005 meV, on up to eight randomly shifted k-meshes.", "BoltzTraP2 interpolated the bands from 534 k-points that symmetry leaves distinct, and misses further points near the edges by about 2 meV. As a check, the sums were repeated with those further points in the interpolation, with other random shifts. That changes the given tables of Seebeck coefficients and conductivities by 7% or less, with a coefficient's size taken as at least 86 μV/K and at most 500. The values along an axis are null wherever it conducts under 2% as well as the best, since the fit's errors of a few meV can exceed the bands' own dispersion along it.", "The undoped values hang on the gap, and the coefficient above all on the assumption that electrons and holes have the same relaxation time. At 600 and 900 K the two sets disagree even in its sign, so the bands alone don't settle it. At 600 and 900 K they hold only for a perfect crystal, since a real one's defects can outnumber so few carriers. At 300 K so few carriers cross the gap that they aren't given.", "The values without an axis are for grains of all orientations side by side. In so low a symmetry the axes are the conductivity's principal ones, which are found anew at each doping and temperature. It can conduct under 5% as well along the third as it does at best, so the coefficient there is of little use, and a few carriers of the other sign can set it.", "The highest power factor is sought among the dopings of 10¹⁷ to 10²¹ per cm³ that give the coefficient the carriers' own sign, and leave the Fermi level within 0.5 eV of the gap. At 300 K its coefficient is under 100 μV/K in size, so the carriers' own conduction of heat would leave a poor thermoelectric."]}, "run_times": {"this_property": ["r²SCAN single point, 2 runs (9 atoms): 9 s (45 k-points) and 16 s (180 k-points) on 4 vCPUs (AMD EPYC).", "r²SCAN single point with band energies, 3 runs (9 atoms, 45 k-points): from 9 s (bands at 15 k-points) to 13 s (bands at 81 k-points) on 4 vCPUs (AMD EPYC), summing to 33 s.", "r²SCAN+SOC single point with band energies, 8 runs (9 atoms, 45 k-points): from 5 s (bands at 4 k-points) to 74 s (bands at 129 k-points) on 16 vCPUs, summing to 4.4 min.", "Gaussian-process model of a hybrid's correction to the bands, 3 runs: 1 s each on 4 vCPUs (AMD EPYC), summing to 3 s.", "HSE06+SOC single point with band energies, 2 runs (9 atoms, 30 k-points, light settings): 1.9 min (bands at 12 k-points) and 2.3 min (bands at 18 k-points) on 16 vCPUs (Intel Xeon).", "BoltzTraP2, band interpolation and Boltzmann transport, 2 runs (9 atoms, 6 bands): 10 s (534 irreducible k-points) and 15 s (566 irreducible k-points) on 4 vCPUs (AMD EPYC).", "BoltzTraP2, band interpolation and search for valleys (9 atoms, 6 bands, 534 irreducible k-points): 4 s on 4 vCPUs (AMD EPYC).", "Together these used 2.4 vCPU-hours."]}}